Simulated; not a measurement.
{"material": "amorphous SiO₂/largely crystalline HfO₂ with an oxide layer of 50% Ga and 50% In", "family": "dipole layers between amorphous silica and largely crystalline hafnia", "design": {"dopant": "Ga", "codopant": "In", "share": 50}, "added_cations_1e14_per_cm2": {"Ga": 3.63, "In": 3.63}, "method": "Learned potentials made this structure. NEP89 quenched the two films, and PET-MAD relaxed them, and then, with every mass set to 25 u, melted the middle of the stack at 5000 K, held it at 3200 K for 4.5 ps, cooled it to 1400 K in 9 ps and then to 100 K, and relaxed it. r²SCAN at 500 eV (PAW, Γ point, dipole correction) then relaxed it for up to 12 steps, towards 0.12 eV/Å. Atoms tagged 0 stayed where the potentials put them, and those tagged 2 moved as one body. The undoped stacks' and crystalline oxides' values were calculated beforehand in the DFT code, with the same PAW files. A threshold shift is the vacuum step of a blank, which is the same stack with a layer of HfO₂, less this stack's.", "check_against_measurements": "This method missed its check: for six elements, differences between mean shifts were 0.32 V off, where 0.25 was allowed and predicting no change gives 0.44. That supports a large change's direction, and not its size. The other quantities are unchecked. No measured shift was compared for Ga. No measured shift was compared for In.", "limits": "There is no silicon channel, gate metal or fixed charge, and the layer was put at the interface by hand. The potentials have no explicit long-range electrostatics. PET-MAD's energies favour large dipoles more than r²SCAN's do, so it probably exaggerates differences between layers. The slab's free faces can set its gap. The melt's height is fixed by an assumed volume for each oxide, which the added thickness mostly repeats.", "note": "This is one small glass. Its step scatters from glass to glass by 0.6 to 1.2 V, depending on the layer, so only the mean of many is a prediction. A state's shares are as the DFT code divides it among the atoms, and another division would give other shares.", "zero_of_the_shifts": "The blank only adds HfO₂ to HfO₂, which should shift nothing, yet its vacuum step lies 0.26 ± 0.05 V from that of the stack with no layer, for an unknown cause. So the zero of these shifts is unsure by about that much, and those from the blank were mostly more negative than the measured ones. This layer's mean shift is negative from the blank and positive from the stack with no layer, so the calculation doesn't show which way it moves a threshold.", "threshold_shift_of_all_cells_V": {"mean": -0.091, "standard_error": 0.069, "cells": 128, "mean_from_the_stack_with_no_layer": 0.173}, "r2SCAN": {"vacuum_step_hafnia_less_silica_eV": -1.876, "slab_gap_eV": 2.815, "highest_filled_state_shares": {"O": 0.96, "Si": 0.03, "Hf": 0.0, "Ga": 0.0, "In": 0.01}, "lowest_empty_state_shares": {"O": 0.53, "Si": 0.06, "Hf": 0.01, "Ga": 0.03, "In": 0.37}, "threshold_shift_V": 0.232, "largest_force_left_eV_per_angstrom": 0.076, "dopants": {"Ga": {"effective_coordination_number": 4.09, "oxygen_bond_angstrom": 1.863, "share_of_its_oxygens_on_Si": 0.33, "share_of_its_oxygens_on_Hf": 0.67}, "In": {"effective_coordination_number": 4.94, "oxygen_bond_angstrom": 2.144, "share_of_its_oxygens_on_Si": 0.71, "share_of_its_oxygens_on_Hf": 0.47}}, "Si_O_Si_bridges": 40, "oxygens_on_one_Si": 16, "O_O_bonds": 0}, "structure_from_the_learned_potentials": {"cell_angstrom": [10.5, 10.5, 29.0], "elements": "O O O O O O Si Si Si O O O Si O Si Si Si Si O O O O O Si O O O Si O O Si O O O Si O O O Si O O Si O O O O O Si Si O Si O O O O O Si O O Si O Si O Si Si Si O O Si O O O O Hf Hf O Hf Hf O O Hf O O O Hf O O O O O O O Hf O Hf O O O O O Hf Hf O O O Hf Hf Hf O Hf O Hf O O O Hf O Hf O O O O O Hf O O O O O Hf O O Hf O Hf O O O Hf O O Hf Hf O Ga O O Ga O In O Ga In In In Ga O O O O O O O O", "tags": "11001100000011010001100001110101101101101100000100001011100001010101011112222112122221212122212121222122211211112112121221211112221211111111221211111111111111111111", "positions_angstrom": [[1.976, 1.546, 19.446], [3.426, 5.215, 10.864], [2.245, 6.961, 6.281], [9.739, 0.756, 5.494], [0.855, 10.01, 9.903], [7.439, 9.564, 10.06], [4.377, 3.445, 7.062], [8.325, 4.834, 6.842], [2.793, 5.748, 7.209], [3.972, 4.904, 6.43], [1.731, 2.239, 9.132], [9.006, 8.667, 5.822], [6.413, 0.58, 12.394], [5.6, 0.667, 13.767], [6.05, 4.673, 9.07], [7.856, 8.664, 11.364], [5.438, 9.182, 6.898], [8.047, 7.608, 6.619], [8.058, 1.578, 7.265], [10.192, 1.731, 10.702], [3.73, 7.792, 10.958], [2.16, 9.079, 8.031], [0.265, 2.458, 7.071], [9.608, 6.411, 8.853], [4.755, 3.789, 8.622], [7.088, 4.432, 10.307], [3.54, 6.428, 13.155], [0.008, 8.554, 12.828], [3.973, 8.956, 6.223], [7.285, 7.139, 11.419], [6.451, 1.424, 7.142], [6.512, 3.075, 14.85], [0.568, 2.357, 13.979], [10.213, 9.863, 7.701], [7.903, 5.6, 11.195], [0.147, 10.141, 13.302], [1.187, 9.284, 5.624], [5.514, 6.143, 9.578], [1.857, 3.312, 14.269], [9.506, 5.06, 7.955], [9.292, 5.949, 10.379], [3.633, 4.932, 12.454], [5.422, 9.258, 8.541], [1.712, 4.614, 7.681], [3.032, 2.526, 6.948], [6.487, 8.022, 6.492], [5.645, 2.652, 6.43], [3.984, 6.472, 9.993], [9.346, 2.083, 6.405], [3.34, 6.514, 8.522], [2.411, 8.58, 6.495], [6.914, 4.845, 7.689], [7.504, 1.859, 12.439], [8.411, 7.38, 8.228], [9.449, 8.581, 11.578], [7.325, 9.676, 12.613], [1.164, 1.126, 10.304], [0.404, 7.352, 8.624], [8.251, 6.157, 5.905], [1.647, 2.975, 7.703], [6.047, 0.08, 6.339], [3.028, 7.816, 12.467], [5.942, 1.275, 8.675], [7.444, 2.656, 16.138], [10.173, 9.781, 6.08], [6.07, 10.368, 9.559], [8.738, 3.546, 5.921], [5.543, 0.397, 11.032], [0.667, 8.96, 8.645], [2.321, 4.125, 12.952], [10.008, 7.601, 14.021], [2.126, 1.05, 11.614], [1.948, 4.013, 19.95], [1.916, 4.348, 21.974], [8.913, 4.342, 21.98], [0.164, 0.206, 21.682], [0.17, 6.931, 23.075], [7.292, 7.814, 19.513], [5.413, 9.374, 19.867], [7.168, 5.457, 21.695], [8.978, 10.416, 17.727], [7.168, 0.208, 21.689], [5.419, 5.788, 23.506], [0.149, 2.928, 21.491], [3.666, 1.678, 23.075], [2.565, 7.162, 16.025], [1.914, 0.538, 23.492], [10.442, 1.285, 18.003], [5.413, 2.976, 23.459], [8.942, 9.278, 19.701], [1.925, 8.231, 23.438], [3.684, 8.18, 21.486], [0.161, 1.68, 23.074], [3.622, 4.511, 17.895], [3.674, 6.933, 23.074], [8.056, 1.144, 15.987], [8.92, 8.228, 23.452], [2.069, 6.85, 18.917], [1.92, 5.791, 23.498], [1.908, 2.978, 23.441], [5.42, 9.593, 21.97], [0.288, 7.924, 19.243], [8.916, 0.533, 23.5], [3.669, 0.208, 21.68], [5.424, 8.23, 23.45], [6.95, 2.96, 19.296], [5.558, 0.222, 18.339], [5.419, 4.342, 21.982], [3.657, 1.521, 17.641], [3.586, 2.877, 19.303], [8.91, 3.69, 19.641], [3.72, 8.686, 15.745], [5.411, 0.533, 23.498], [7.03, 4.932, 18.333], [1.941, 9.302, 19.793], [7.164, 1.679, 23.082], [1.795, 4.287, 15.545], [8.915, 9.592, 21.973], [0.303, 9.268, 17.791], [8.923, 5.786, 23.504], [3.674, 2.929, 21.493], [3.686, 9.318, 17.871], [3.672, 5.455, 21.69], [1.95, 0.123, 17.96], [6.205, 2.6, 17.259], [5.445, 6.83, 19.725], [0.39, 4.352, 17.972], [8.907, 2.976, 23.458], [7.162, 2.926, 21.497], [1.918, 9.597, 21.966], [4.927, 6.901, 17.263], [0.166, 5.454, 21.689], [3.741, 7.974, 19.388], [7.528, 0.971, 18.715], [0.351, 2.88, 19.334], [5.275, 1.68, 19.667], [8.61, 3.654, 16.534], [9.003, 6.72, 19.291], [1.944, 5.572, 17.066], [5.37, 0.045, 16.302], [0.164, 8.179, 21.489], [7.172, 6.933, 23.081], [9.007, 5.203, 17.747], [7.174, 8.177, 21.492], [6.715, 3.611, 13.069], [5.29, 4.109, 19.88], [5.763, 8.277, 15.087], [9.562, 7.615, 15.76], [3.042, 2.15, 14.494], [4.652, 1.911, 15.704], [8.0, 4.825, 12.614], [6.505, 7.453, 16.521], [2.168, 0.371, 13.601], [6.982, 10.005, 15.013], [9.759, 1.543, 12.621], [5.22, 5.421, 18.424], [8.782, 9.278, 15.972], [5.01, 4.154, 12.758], [2.372, 10.232, 15.827], [3.363, 9.01, 13.57], [0.012, 6.662, 17.074], [8.071, 6.549, 16.344], [1.42, 7.982, 12.246], [6.979, 8.874, 17.832]]}, "structure_after_r2SCAN": {"cell_angstrom": [10.5, 10.5, 29.0], "elements": "O O O O O O Si Si Si O O O Si O Si Si Si Si O O O O O Si O O O Si O O Si O O O Si O O O Si O O Si O O O O O Si Si O Si O O O O O Si O O Si O Si O Si Si Si O O Si O O O O Hf Hf O Hf Hf O O Hf O O O Hf O O O O O O O Hf O Hf O O O O O Hf Hf O O O Hf Hf Hf O Hf O Hf O O O Hf O Hf O O O O O Hf O O O O O Hf O O Hf O Hf O O O Hf O O Hf Hf O Ga O O Ga O In O Ga In In In Ga O O O O O O O O", "tags": "11001100000011010001100001110101101101101100000100001011100001010101011112222112122221212122212121222122211211112112121221211112221211111111221211111111111111111111", "positions_angstrom": [[1.824, 1.379, 19.103], [3.383, 5.175, 10.737], [2.245, 6.961, 6.281], [9.739, 0.756, 5.494], [0.852, 9.994, 9.899], [7.435, 9.626, 9.992], [4.377, 3.445, 7.062], [8.325, 4.834, 6.842], [2.793, 5.748, 7.209], [3.972, 4.904, 6.43], [1.731, 2.239, 9.132], [9.006, 8.667, 5.822], [6.31, 0.594, 12.266], [5.449, 0.64, 13.598], [6.05, 4.673, 9.07], [7.813, 8.679, 11.26], [5.438, 9.182, 6.898], [8.047, 7.608, 6.619], [8.058, 1.578, 7.265], [10.123, 1.698, 10.581], [3.764, 7.758, 10.905], [2.16, 9.079, 8.031], [0.265, 2.458, 7.071], [9.608, 6.411, 8.853], [4.755, 3.789, 8.622], [7.071, 4.42, 10.316], [3.383, 6.317, 13.042], [-0.036, 8.476, 12.634], [3.973, 8.956, 6.223], [7.234, 7.164, 11.37], [6.451, 1.424, 7.142], [6.405, 3.012, 14.612], [0.334, 2.347, 13.808], [10.213, 9.863, 7.701], [7.873, 5.628, 11.178], [0.061, 10.04, 13.165], [1.187, 9.284, 5.624], [5.538, 6.148, 9.559], [1.68, 3.214, 14.021], [9.506, 5.06, 7.955], [9.267, 5.952, 10.376], [3.513, 4.836, 12.314], [5.422, 9.258, 8.541], [1.712, 4.614, 7.681], [3.032, 2.526, 6.948], [6.487, 8.022, 6.492], [5.645, 2.652, 6.43], [4.004, 6.448, 9.956], [9.346, 2.083, 6.405], [3.34, 6.514, 8.522], [2.411, 8.58, 6.495], [6.914, 4.845, 7.689], [7.388, 1.858, 12.252], [8.411, 7.38, 8.228], [9.404, 8.576, 11.397], [7.278, 9.705, 12.507], [1.121, 1.122, 10.254], [0.404, 7.352, 8.624], [8.251, 6.157, 5.905], [1.647, 2.975, 7.703], [6.047, 0.08, 6.339], [2.961, 7.726, 12.339], [5.942, 1.275, 8.675], [7.314, 2.477, 15.852], [10.173, 9.781, 6.08], [6.042, 10.375, 9.519], [8.738, 3.546, 5.921], [5.414, 0.327, 10.954], [0.667, 8.96, 8.645], [2.198, 3.993, 12.705], [9.974, 7.444, 13.76], [2.049, 1.058, 11.579], [1.802, 3.833, 19.584], [1.758, 4.153, 21.61], [8.756, 4.147, 21.616], [0.007, 0.012, 21.319], [0.012, 6.737, 22.712], [7.108, 7.628, 19.153], [5.292, 9.169, 19.518], [7.01, 5.262, 21.332], [8.84, 10.236, 17.399], [7.01, 0.013, 21.325], [5.261, 5.593, 23.143], [-0.009, 2.734, 21.128], [3.508, 1.484, 22.711], [2.398, 7.052, 15.814], [1.757, 0.344, 23.128], [10.294, 1.109, 17.672], [5.255, 2.781, 23.096], [8.78, 9.093, 19.336], [1.767, 8.037, 23.075], [3.526, 7.986, 21.123], [0.003, 1.485, 22.71], [3.486, 4.341, 17.543], [3.516, 6.739, 22.711], [7.899, 0.964, 15.648], [8.762, 8.034, 23.088], [1.918, 6.662, 18.652], [1.762, 5.597, 23.134], [1.75, 2.784, 23.078], [5.262, 9.399, 21.607], [0.117, 7.735, 18.885], [8.758, 0.339, 23.136], [3.511, 0.013, 21.317], [5.266, 8.035, 23.086], [6.812, 2.773, 18.955], [5.401, 0.047, 18.015], [5.261, 4.148, 21.619], [3.546, 1.335, 17.333], [3.446, 2.692, 18.954], [8.757, 3.53, 19.318], [3.656, 8.489, 15.516], [5.253, 0.338, 23.134], [6.875, 4.766, 17.966], [1.774, 9.123, 19.447], [7.006, 1.485, 22.718], [1.624, 4.244, 15.247], [8.757, 9.398, 21.609], [0.156, 9.098, 17.45], [8.765, 5.591, 23.14], [3.516, 2.734, 21.13], [3.55, 9.147, 17.586], [3.514, 5.261, 21.326], [1.793, -0.053, 17.637], [6.053, 2.389, 16.948], [5.266, 6.632, 19.346], [0.238, 4.193, 17.65], [8.749, 2.782, 23.094], [7.004, 2.732, 21.133], [1.76, 9.403, 21.603], [4.818, 6.719, 16.847], [0.008, 5.26, 21.326], [3.571, 7.784, 19.066], [7.39, 0.796, 18.379], [0.196, 2.705, 18.982], [5.139, 1.495, 19.353], [8.499, 3.411, 16.324], [8.82, 6.538, 18.975], [1.802, 5.424, 16.802], [5.189, -0.179, 15.991], [0.006, 7.984, 21.126], [7.014, 6.739, 22.718], [8.862, 5.039, 17.434], [7.016, 7.983, 21.128], [6.629, 3.619, 12.881], [5.145, 3.93, 19.513], [5.67, 8.079, 14.724], [9.485, 7.461, 15.48], [2.838, 2.055, 14.33], [4.535, 1.751, 15.398], [7.92, 4.875, 12.607], [6.421, 7.225, 16.134], [2.071, 0.236, 13.476], [6.845, 9.811, 14.752], [9.618, 1.427, 12.471], [5.074, 5.241, 18.04], [8.666, 9.097, 15.661], [4.9, 4.085, 12.618], [2.254, 10.061, 15.576], [3.302, 8.91, 13.421], [-0.118, 6.538, 16.85], [7.999, 6.344, 15.984], [1.376, 7.931, 12.036], [6.837, 8.67, 17.459]]}, "run_times": ["melt and quench of 2 cells with the learned potential PET-MAD, 64 runs (164 atoms): 2,065 to 4,685 s each on 4 vCPUs (AMD EPYC, Intel Xeon).", "r²SCAN relaxation, 128 runs (164 atoms): 97 to 764 s each on 16 vCPUs (AMD EPYC, Intel Xeon).", "HSE06 single point, 4 runs (164 atoms): 404 to 773 s each on 16 vCPUs (AMD EPYC, Intel Xeon)."]}